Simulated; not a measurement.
{"formula": "Bi6ZnO7(PO4)2", "space_group": "C2", "property": "point defect", "of": {"defect": "F on O's site", "site": ["O", "4c", 0.0688, 0.911, 0.7099]}, "method": {"name": "HSE06 supercell at one k-point, with the atoms held where r²SCAN left them after a search in PBEsol, and corrected for its size", "program": "VASP 6.6.1, with our DFT code for the band gap and the permittivities, and pydefect 0.10.1 for the correction", "known_error": "Twenty donors' levels were 0.13 eV from measured ones on average, but the eight deeper than 0.1 eV were 0.3 off and the worst 1.2."}, "notes": ["Charges from +1 to −1 were calculated, in a supercell of 144 atoms whose images lie 11.2 Å apart. There, at one mean-value k-point, away from Γ, VASP relaxed 13 defect structures with PBEsol, and then, with r²SCAN, the best at each charge that the defect held. A relaxation stops, often at its first step in the second functional, once it is predicted to gain under 4 meV more in the first or 8 meV in the second, and that gain is counted. One that runs out of steps may have up to 50 meV left. The size correction (after Kumagai and Oba) uses a static permittivity of 20 to 38 by axis. Of three sites it is on the one that is lowest at a charge of +1, by 0.16 and 0.89 eV in PBEsol. Its other charges were started only there, and on another site its levels may differ. Of the 16 sites that O has, only three were calculated.", "Only the nearest neighbours are listed, so longer bonds may be left out.", "In such a compound of Bi, HSE06's gap may be too wide as well as too narrow, and the levels' depths err with it.", "The remaining notes are on the crystal's structure and ground state.", "With spin–orbit coupling a gap in r²SCAN is usually too narrow, so it needn't be nearer the real one than the gap without."], "caution": "The crystal's structure or ground state is in some doubt; see the notes after the results.", "values": {"host_band_gap_eV": 4.06, "stable_charges": [1, -1], "transition_levels": [{"charges": "+1/-1", "above_valence_band_eV": 3.66, "below_conduction_band_eV": 0.39}]}, "structure": {"cell": {"a": 15.232, "b": 5.456, "c": 17.123, "beta": 104.6}, "sites": [["Bi", "4c", 0.0219, 0, 0.4039], ["Bi", "4c", 0.0278, 0.543, 0.7444], ["Bi", "4c", 0.0709, 1.0072, 0.924], ["Bi", "4c", 0.0958, 0.5032, 0.0881], ["Bi", "4c", 0.1429, 0.0201, 0.244], ["Bi", "4c", 0.2083, 0.4855, 0.3904], ["Zn", "4c", 0.1893, 0.9761, 0.77], ["P", "4c", 0.1389, 0.4371, 0.5754], ["P", "4c", 0.2163, 0.4667, 0.8979], ["O", "2a", 0, 0.26, 0], ["O", "2a", 0, 0.7502, 0], ["O", "4c", 0.0229, 0.7373, 0.1612], ["O", "4c", 0.0327, 0.2333, 0.1595], ["O", "4c", 0.0516, 0.3837, 0.6044], ["O", "4c", 0.0688, 0.911, 0.7099], ["O", "4c", 0.0924, 0.7201, 0.3375], ["O", "4c", 0.0944, 0.2102, 0.3365], ["O", "4c", 0.1409, 0.2719, 0.5026], ["O", "4c", 0.1438, 0.7087, 0.5553], ["O", "4c", 0.1754, 0.6945, 0.8462], ["O", "4c", 0.176, 0.4502, 0.9706], ["O", "4c", 0.1808, 0.2386, 0.8438], ["O", "4c", 0.1795, -0.0239, 0.0835], ["O", "4c", 0.2063, 0.4034, 0.2646], ["O", "4c", 0.2222, 0.3598, 0.6449]], "relaxed_in": "r²SCAN", "starting_structure": "a calculated one from the Materials Project"}, "ground_state": {"method": "r²SCAN", "program": "our DFT code", "energy_above_hull_meV_per_atom": 0, "magnetic_order": "none"}, "notes_on_the_results": {"notes": ["VASP then ran HSE06 on three of the defect's structures and on the perfect cell, with the atoms held. Those are the states that were stable in r²SCAN or might become so, and the hybrid hasn't tested any other charge. The valence-band top is the perfect cell's highest level, moved by r²SCAN's step from its k-point to the true top, and the gap of 4.1 eV is HSE06's by our DFT code. These values leave out spin–orbit coupling, which narrows the ground state's gap by 0.39 eV.", "As the Fermi level rises through the gap, the defect's charge goes from +1 to −1. (+1/−1) lies 3.66 eV above the valence-band top and 0.39 eV below the conduction-band bottom. It takes more than one electron at once (negative U), and there the charge 0 lies 0.38 eV higher by a hydrogen-like estimate.", "Counting from the valence-band top, the study from r²SCAN's energies, in the same gap, has (+1/−1) at 3.66 eV.", "At a charge of +1, it has 1 Zn at 1.97 Å and 2 Bi at 2.32 to 2.65 Å, where O had 1 Zn at 1.90 Å and 2 Bi at 2.14 to 2.23 Å. At a charge of −1, it has 1 Zn at 2.02 Å and 2 Bi at 2.28 to 2.68 Å, where O had 1 Zn at 1.90 Å and 2 Bi at 2.14 to 2.23 Å (of which 1 Bi is now 3.05 Å away), and lies 1.4 Å off the site, and one O atom has moved 1.1 Å off its site.", "At a charge of −1 the extra electrons spread widely from each of the search's usual starting structures that settled in PBEsol, whose conduction band lies too low. So four distorted starting structures were relaxed again at a k-point where that band lies 0.22 eV higher. The lowest structure that kept those electrons localised was relaxed in r²SCAN at the usual k-point, and kept them there too.", "The remaining notes are on the crystal's structure and ground state.", "The ground state's band edges weren't searched for again with spin–orbit coupling, so its gap with that may be too wide.", "Without spin–orbit coupling, a wide gap in r²SCAN of an oxide of Bi is typically within about 10% of the measured edge of absorption."]}, "run_times": {"this_property": ["Our DFT code, r²SCAN single point, 2 runs (48 atoms): 20 s (25 k-points) and 49 s (80 k-points) on 16 vCPUs (AMD EPYC).", "Our DFT code, HSE06 single point with band energies (48 atoms, 12 k-points, bands at 5 k-points): 7.1 min on 32 vCPUs (AMD EPYC).", "Our DFT code, r²SCAN single point with band energies (48 atoms, 36 k-points, bands at 4 k-points): 28 s on 16 vCPUs (AMD EPYC).", "Our DFT code, r²SCAN DFPT Γ-point phonons, permittivity and Born charges with their ground state (48 atoms, 25 k-points, further k-points of its own for the field's response): 9.5 min on 16 vCPUs (AMD EPYC).", "pydefect, finite-size charge corrections, 15 runs: 3 to 4 s each on 4 vCPUs (AMD EPYC), summing to 48 s.", "Its runs, timed or not, include those on the perfect crystal, and the semilocal search for the defect's structures."]}}